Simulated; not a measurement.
{"formula": "Ba2Zn7F18", "space_group": "P-1", "property": "Seebeck coefficient against doping and temperature", "of": {"carriers": "electrons"}, "method": {"name": "Boltzmann equation at a constant relaxation time, on r²SCAN's bands with spin–orbit coupling", "program": "The DFT code and BoltzTraP2 26.3.1", "known_error": "In our only tests with gaps over 1 eV in r²SCAN, on three oxides and TiCoSb, whose gaps reach 2.2 eV, it fell short of all 14 measured coefficients, typically by a third."}, "notes": ["BoltzTraP2 interpolated the bands from 191 k-points that symmetry leaves distinct, and misses further points near the edges by about 1 meV.", "Each mass is that of one parabolic band with as many electrons and the same conductivity or Seebeck coefficient.", "The values without an axis are for grains of all orientations side by side. In so low a symmetry the axes are the conductivity's principal ones, which are found anew at each doping and temperature.", "While one sign of carrier conducts, the coefficient depends on how the relaxation time changes with energy, and not on its length. The second set of values has scattering in proportion to the density of states, which in doped crystals missed measurements by more, nearly always falling short, and sometimes had the wrong sign.", "The highest power factor is sought among the dopings of 10¹⁷ to 10²¹ per cm³ that give the coefficient the carriers' own sign, and leave the Fermi level within 0.5 eV of the gap.", "Doping only moves the Fermi level in the static crystal's bands, which is crude at 10²¹ per cm³. Phonon drag and polarons are left out, and whether the crystal can be so doped or so heated isn't calculated.", "The remaining notes are on the crystal's structure and ground state.", "The gap of a halide in r²SCAN is typically 25 to 35% too narrow, by our tests."], "caution": "Some of these results are doubtful; see the notes after them.", "structure": {"cell": {"a": 7.015, "b": 7.298, "c": 7.484, "alpha": 94.25, "beta": 92.98, "gamma": 116.28}, "sites": [["Ba", "2i", 0.3152, 0.689, 0.1316], ["Zn", "1a", 0, 0, 0], ["Zn", "2i", 0.1792, 0.3804, 0.6941], ["Zn", "2i", 0.1913, 0.8717, 0.6794], ["Zn", "2i", 0.391, 0.2693, 0.3773], ["F", "2i", 0.0803, 0.283, 0.9299], ["F", "2i", 0.0925, 0.126, 0.263], ["F", "2i", 0.101, 0.6048, 0.7832], ["F", "2i", 0.1107, 0.7736, 0.4244], ["F", "2i", 0.2835, 0.0093, 0.9442], ["F", "2i", 0.2994, 0.1769, 0.6227], ["F", "2i", 0.3194, 0.5119, 0.4726], ["F", "2i", 0.4797, 0.561, 0.8233], ["F", "2i", 0.4982, 0.9264, 0.6838]], "relaxed_in": "r²SCAN", "starting_structure": "a measured one from the Crystallography Open Database"}, "values": {"net_doping_per_cm3": [1e+18, 1e+19, 1e+20, 1e+21], "seebeck_coefficient_microvolt_per_K": {"300 K": [-404, -213, -68, null], "600 K": [-494, -298, -124, null], "900 K": [-547, -350, -166, null]}, "seebeck_coefficient_with_scattering_by_density_of_states_microvolt_per_K": {"300 K": [-355, -170, -45, null], "600 K": [-446, -252, -88, null], "900 K": [-498, -302, -123, null]}, "seebeck_coefficient_by_axis_microvolt_per_K": {"best conducting": {"300 K": [-404, -213, -68, null], "600 K": [-494, -298, -124, null], "900 K": [-548, -351, -167, null]}, "second": {"300 K": [-404, -213, -68, null], "600 K": [-494, -298, -124, null], "900 K": [-547, -350, -166, null]}, "third": {"300 K": [-404, -213, -68, null], "600 K": [-493, -298, -123, null], "900 K": [-546, -349, -165, null]}}, "conductivity_over_relaxation_time_1e18_per_ohm_m_s": {"300 K": [0.056, 0.56, 5.4, null], "600 K": [0.054, 0.54, 5.3, null], "900 K": [0.053, 0.53, 5.2, null]}, "conductivity_over_relaxation_time_by_axis_1e18_per_ohm_m_s": {"best conducting": {"300 K": [0.057, 0.57, 5.5, null], "600 K": [0.056, 0.56, 5.4, null], "900 K": [0.055, 0.55, 5.3, null]}, "second": {"300 K": [0.056, 0.56, 5.4, null], "600 K": [0.055, 0.55, 5.4, null], "900 K": [0.054, 0.54, 5.2, null]}, "third": {"300 K": [0.054, 0.54, 5.2, null], "600 K": [0.052, 0.52, 5.1, null], "900 K": [0.051, 0.51, 5.0, null]}}, "fermi_level_above_the_conduction_band_bottom_eV": {"300 K": [-0.06, 0.01, 0.15, null], "600 K": [-0.17, -0.04, 0.14, null], "900 K": [-0.3, -0.12, 0.11, null]}, "conductivity_mass_in_electron_masses": {"300 K": [0.51, 0.51, 0.52, null], "600 K": [0.52, 0.52, 0.53, null], "900 K": [0.53, 0.53, 0.54, null]}, "seebeck_mass_in_electron_masses": {"300 K": [0.5, 0.5, 0.5, null], "600 K": [0.5, 0.5, 0.51, null], "900 K": [0.51, 0.51, 0.51, null]}, "highest_power_factor_over_relaxation_time_1e10_W_per_m_K2_s": {"300 K": 2.9, "600 K": 8.1, "900 K": 15}, "doping_at_that_power_factor_per_cm3": {"300 K": 3e+19, "600 K": 8e+19, "900 K": 2e+20}, "seebeck_coefficient_at_that_power_factor_microvolt_per_K": {"300 K": -130, "600 K": -136, "900 K": -134}, "gap_of_these_bands_eV": 4.97}, "ground_state": {"method": "r²SCAN", "program": "dft", "energy_above_hull_meV_per_atom": 0, "magnetic_order": "none"}, "notes_on_the_results": {"notes": ["The bands have a gap of 4.97 eV, against a gap of 4.98 eV without spin–orbit coupling.", "Within 0.3 eV of their bottom, the conduction bands have minima at Γ (one valley).", "A null Seebeck coefficient at one doping is where the Fermi level would lie over 0.5 eV beyond the gap, which wasn't calculated."]}, "run_times": {"this_property": ["r²SCAN+SOC single point with band energies, 3 runs (27 atoms, 36 k-points): from 60 s (bands at 62 k-points) to 84 s (bands at 108 k-points) on 16 vCPUs (AMD EPYC), summing to 3.6 min.", "BoltzTraP2, band interpolation and Boltzmann transport (27 atoms, 17 bands, 191 irreducible k-points): 7 s on 4 vCPUs (AMD EPYC).", "BoltzTraP2, band interpolation and search for valleys (27 atoms, 17 bands, 191 irreducible k-points): 3 s on 4 vCPUs (AMD EPYC).", "Together these used 58 vCPU-minutes."]}}